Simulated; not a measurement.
{"formula": "C16H16Np", "space_group": "P2_1/c", "property": "Mössbauer parameters", "of": {"nucleus": "237Np"}, "method": {"name": "r²SCAN+rVV10", "program": "dft", "known_error": "In our tests its isomer shifts missed 6 measured ones by 6 mm/s on average, of a range of 92."}, "notes": ["The parameters are for atoms at rest. They are calculated with harder PAW data than usual. Velocities are for the γ ray of 59.54 keV. The coupling is eQVzz, for the ground level's tabulated quadrupole moment Q of +3886 mb (Stone, IAEA, INDC(NDS)-0833, 2021).", "The isomer shift is against NpAl₂, from the density at the nucleus by a straight line that is fitted to the measured shifts of 6 sites. So few sites, of which only one is in a metal, make the known error itself unsure. The one of Np(VI) was missed by 16 mm/s when it was left out of the fit. We haven't compared this nucleus's calculated couplings with measured ones.", "Spin–orbit coupling is left out, which can move the gradients at and beside Np. In our tests it moved some heavy elements' by next to nothing, and Bi's in Bi₂Se₃ by over half.", "The gradients are those of the magnetic state, whose order, uneven filling of the orbitals or slight distortion can give a site a gradient or an asymmetry that the structure's symmetry forbids.", "The remaining notes are on the crystal's structure and ground state.", "A partly filled 5f shell has several states in r²SCAN, and a calculation can end in one that is up to 0.1 eV per atom above the lowest, with another gap and another ranking of the magnetic orders.", "The ground state's moments on neptunium are the spins alone, without the orbital moments that spin–orbit coupling brings. The real moments on neptunium, and their order, may be quite different, or they may vanish.", "r²SCAN puts the filled 5f levels of neptunium too high and the empty ones too low, so the real gap may be much wider than r²SCAN's.", "With spin–orbit coupling a gap in r²SCAN+rVV10 is usually too narrow, so it needn't be nearer the real one than the gap without.", "r²SCAN+rVV10 can choose the wrong magnetic order, or give one to a crystal that really has none."], "caution": "The crystal's structure or ground state is in some doubt; see the notes after the results.", "values": {"sites": {"Np": {"isomer_shift_mm_per_s": 20, "quadrupole_coupling_mm_per_s": null}}}, "structure": {"cell": {"a": 6.94, "b": 8.605, "c": 11.573, "beta": 117.48}, "sites": [["Np", "2a", 0, 0, 0], ["C", "4e", 0.0541, 0.0162, 0.7878], ["C", "4e", 0.0992, 0.7004, 0.0303], ["C", "4e", 0.1275, 0.2094, 0.5162], ["C", "4e", 0.1721, 0.5222, 0.7564], ["C", "4e", 0.2356, 0.0927, 0.8857], ["C", "4e", 0.2669, 0.2055, 0.9815], ["C", "4e", 0.2811, 0.7256, 0.63], ["C", "4e", 0.3108, 0.6091, 0.7225], ["H", "4e", 0.1, 0.5758, 0.2411], ["H", "4e", 0.142, 0.6263, 0.9697], ["H", "4e", 0.2145, 0.1411, 0.604], ["H", "4e", 0.2575, 0.0671, 0.3284], ["H", "4e", 0.3878, 0.0453, 0.8962], ["H", "4e", 0.4376, 0.2246, 0.0486], ["H", "4e", 0.4319, 0.743, 0.129], ["H", "4e", 0.4781, 0.5696, 0.7738]], "relaxed_in": "r²SCAN+rVV10", "starting_structure": "a measured one from the Crystallography Open Database"}, "ground_state": {"method": "r²SCAN+rVV10", "program": "dft", "energy_above_hull_meV_per_atom": 167, "magnetic_order": "ferromagnetic", "kind_of_order_is_decided_in_this_method": false}, "notes_on_the_results": {"notes": ["At Np the calculation gives a quadrupole coupling eQVzz of −23.05 mm/s, from Vzz = −11.8 at 37° to its shortest bond (to C) and η = 0.60, with Vzz in 10²¹ V/m².", "No quadrupole coupling is given as a value, since the f shell may be partly filled, and this calculation can't be relied on for which of its orbitals are filled.", "No hyperfine field is given, since at Np it usually comes mostly from the 5f electrons' orbital moment, which needs spin–orbit coupling.", "The remaining notes are on the crystal's structure and ground state.", "Its volume ends 5% smaller than in the measured structure from which it began. The calculation leaves out thermal and zero-point expansion.", "The magnetic order is undecided, since the lowest states are too close to rank with confidence.", "The gap depends on the order: in r²SCAN+rVV10 and on the same k-points, another state, with opposed spins and no net moment, has a gap that is 0.08 eV wider."]}, "run_times": {"this_property": ["r²SCAN+rVV10 single point with electric field gradients, with its SCF unconverged (66 atoms, 72 k-points, spin-polarised, 800 eV cutoff): 15 min on 16 vCPUs (Intel Xeon).", "r²SCAN+rVV10 single point with electric field gradients (66 atoms, 72 k-points, spin-polarised, 800 eV cutoff): 3.2 min on 32 vCPUs (AMD EPYC).", "Together these used 5.7 vCPU-hours."]}}